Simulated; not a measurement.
{"formula": "Rh2ZnSi", "space_group": "P4/mmm", "property": "Bader charges", "method": {"name": "r²SCAN, with Bader's analysis of the density", "program": "our DFT code", "known_error": "In our tests on over 100 crystals, our DFT code's and VASP's mean charges of an element differed by 0.01 e in the median, and by about 0.3 e at most, in perchlorates, where our DFT code's match a calculation with all the electrons."}, "notes": ["A Bader charge is not an oxidation state: in a salt it's usually smaller, and in an alloy it also counts how the atoms share the space.", "Our own script averages the atoms' charges, and gives any maximum of the density on a bond between two like atoms of a non-metal or metalloid to those atoms.", "Electrons between the atoms, as in an electride, count as an atom's unless the density has a maximum there."], "caution": "The crystal's structure or ground state is in some doubt; see the notes after the results.", "structure": {"cell": {"a": 2.865, "c": 6.322}, "sites": [["Rh", "2g", 0, 0, 0.276], ["Zn", "1c", 0.5, 0.5, 0], ["Si", "1d", 0.5, 0.5, 0.5]], "relaxed_in": "r²SCAN", "starting_structure": "a calculated one from the Open Quantum Materials Database"}, "values": {"mean_charges_e": {"Rh": -0.77, "Zn": 0.44, "Si": 1.1}, "mean_basin_volumes_Å3": {"Rh": 15.9, "Zn": 11.2, "Si": 8.8}}, "ground_state": {"method": "r²SCAN", "program": "our DFT code", "energy_above_hull_meV_per_atom": 15, "magnetic_order": "none"}, "notes_on_the_results": {"notes": ["The remaining notes are on the crystal's structure and ground state.", "Learned potentials relaxed some other structures of this formula and put them higher, and DFT didn't calculate them, so one may still be lower."]}, "run_times": {"this_property": ["Our DFT code, r²SCAN single point with Bader charges (4 atoms, 4,046 k-points): 19 s on 4 vCPUs (AMD EPYC)."]}}